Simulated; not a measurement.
{"formula": "ReO3", "space_group": "Pm-3m", "property": "surface energy and work function", "of": {"face": "(1 1 1)", "termination": "half a plane of O, with Re at 1.08 Å beneath it as cut"}, "method": {"name": "r²SCAN on a slab", "program": "dft", "known_error": "In our r²SCAN tests, work functions were 0.2 eV too low on average and up to 0.7 (37 faces of 16 crystals), and five elements' mean surface energies within 21% of measurement; compounds' are untested."}, "notes": ["The surface stress is rough: in our test on one face of a metal, it went from 0.8 to 1.9 N/m with the mesh and the thickness.", "The cut leaves half of one plane on each side, and a face that ends in a whole plane can have very different values.", "The cut breaks 12.3 Re–O (1.87 Å) bonds per nm², for the two new faces together.", "The slab is bare and stoichiometric. A learned potential (PET-OMat) chose its cut and starting positions, from which r²SCAN relaxed it. A reconstruction may have been missed, and no other thickness was tried.", "The values leave out spin–orbit coupling."], "caution": "Some of these results are doubtful; see the notes after them.", "values": {"surface_energy_J_per_m2": 0.87, "work_function_eV": 6.07, "tensile_surface_stress_averaged_over_directions_N_per_m": -2.9, "outer_atoms_move_out_from_slab_middle_A": {"O": {"least": -0.57, "greatest": 0.38}}}, "measured": ["Measured on ReO3 (Pm-3m): work function 6.75 eV (polycrystalline thin film).", "Measured on ReO3 (Pm-3m): work function 6.75 eV (film, polycrystalline)."], "structure": {"cell": {"a": 3.746}, "sites": [["Re", "1a", 0, 0, 0], ["O", "3d", 0.5, 0, 0]], "relaxed_in": "r²SCAN", "starting_structure": "a measured one from the Crystallography Open Database", "slab": {"atoms": 56, "thickness_A": 15.1, "surface_cell": {"a": 5.3, "b": 9.18, "gamma": 90.0}}}, "ground_state": {"method": "r²SCAN", "program": "dft", "energy_above_hull_meV_per_atom": 0, "magnetic_order": "none"}, "notes_on_the_results": {"notes": ["Relaxing moves O atoms by up to 1.5 Å, so the values are of a face that has rearranged, and may no longer end as it was cut."]}, "run_times": {"this_property": ["The learned potential PET-OMat, first guess at the structure, which DFT may not use (4 atoms): 6 s on 4 vCPUs (AMD EPYC).", "The learned potential PET-OMat, screening and relaxations of candidate slabs, 3 runs (at most 112 atoms): from 49 s (1 face) to 5.0 min (7 faces) on 16 vCPUs (AMD EPYC), summing to 6.7 min.", "r²SCAN relaxation in a fixed cell, 3 runs (cell with vacuum): from 8 s (32 atoms, 49 k-points, 5 steps) to 2.3 min (56 atoms, 28 k-points, 10 steps) on 16 vCPUs, summing to 3.0 min.", "r²SCAN single point, 3 runs (cell with vacuum): from 19 s (32 atoms, 121 k-points) to 83 s (56 atoms, 66 k-points) on 16 vCPUs (Intel Xeon), summing to 2.5 min.", "r²SCAN single point, 3 runs: from 37 s (8 atoms, 2,178 k-points) to 2.3 min (8 atoms, 1,980 k-points) on 4 vCPUs, summing to 4.0 min.", "Together these used 3.5 vCPU-hours.", "These runs were for 3 cuts of its faces together."]}}